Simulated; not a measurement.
{"formula": "TiGe2O6", "space_group": "C2/c", "property": "surface energy and band edges", "of": {"face": "(1 0 0)", "termination": "half a plane of O, with Ge at 0.66 Å, half a plane of O at 2.10 Å and O at 2.42 Å beneath it as cut"}, "method": {"name": "r²SCAN on a slab, with HSE06 for the band edges that are marked so", "program": "dft", "known_error": "In our tests on ten faces, ionisation energies were on average 0.4 eV off in HSE06 and 0.8 in r²SCAN, and up to 1.1 and 1.7 too low (MgO), and seven faces' affinities 0.3 and 0.4 eV off on average, and up to 0.9 and 1.2; the surface energy is untested."}, "notes": ["The cut isn't flat, but goes round some atoms.", "The cut breaks 8.1 Ge–O (1.74 Å) bonds per nm², for the two new faces together.", "The slab is bare and stoichiometric. A learned potential (PET-OMat) chose its cut and starting positions, from which r²SCAN relaxed it, with its middle held. A reconstruction may have been missed.", "The remaining notes are on the crystal's structure and ground state.", "In a wide-gap oxide of Ti, V, Nb, Ta, Mo or W, the gap in r²SCAN is typically 0 to 15% below the measured edge of absorption, by our tests."], "caution": "Some of these results are doubtful; see the notes after them.", "values": {"surface_energy_J_per_m2": 0.71, "ionisation_energy_eV": 8.34, "electron_affinity_eV": 4.53, "ionisation_energy_hse06_eV": 9.22, "electron_affinity_hse06_eV": 4.09, "gap_at_face_eV": 3.81, "tensile_surface_stress_averaged_over_directions_N_per_m": -0.7, "outer_atoms_move_out_from_slab_middle_A": {"O": 0.0}}, "structure": {"cell": {"a": 9.968, "b": 8.891, "c": 5.554, "beta": 109.84}, "sites": [["Ti", "4e", 0, 0.1019, 0.25], ["Ge", "8f", 0.2049, 0.4139, 0.2571], ["O", "8f", 0.1076, 0.0681, 0.6252], ["O", "8f", 0.1345, 0.4768, 0.9442], ["O", "8f", 0.1418, 0.23, 0.2447]], "relaxed_in": "r²SCAN", "starting_structure": "a calculated one from the Materials Project", "slab": {"atoms": 90, "thickness_A": 23.4, "surface_cell": {"a": 5.55, "b": 8.89, "gamma": 90.0}}}, "ground_state": {"method": "r²SCAN", "program": "dft", "energy_above_hull_meV_per_atom": 51, "magnetic_order": "none"}, "notes_on_the_results": {"notes": ["Relaxing forms new Ge–O bonds of 1.76 Å in place of severed ones.", "It moves Ge atoms by up to 1.2 Å, so the values are of a face that has rearranged, and may no longer end as it was cut.", "Another cut of this face gives 0.6 J/m², as the mean of its two sides.", "The remaining notes are on the crystal's structure and ground state.", "The crystal's relaxation began in space group P2_1/c with 36 atoms in the primitive cell, and ended within 0.03 Å of the higher symmetry of space group C2/c."]}, "run_times": {"this_property": ["The learned potential PET-OMat, first guess at the structure, which DFT may not use (18 atoms): 11 s on 4 vCPUs (AMD EPYC).", "The learned potential PET-OMat, screening and relaxations of candidate slabs, 4 runs: from 2.6 min (at most 128 atoms, 1 face) to 14 min (at most 128 atoms, 13 faces) on 16 vCPUs, summing to 29 min.", "r²SCAN relaxation in a fixed cell, 8 runs (cell with vacuum): from 12 s (36 atoms, 9 k-points, 6 steps) to 84 s (54 atoms, 9 k-points, 8 steps) on 16 vCPUs, summing to 6.7 min.", "r²SCAN single point, 12 runs (cell with vacuum): from 14 s (54 atoms, 4 k-points) to 78 s (90 atoms, 12 k-points) on 16 vCPUs, summing to 6.3 min.", "r²SCAN single point, 4 runs: from 16 s (18 atoms, 54 k-points) to 34 s (36 atoms, 6 k-points, cell with vacuum) on 4 vCPUs (Intel Xeon), summing to 85 s.", "r²SCAN single point with band energies, 4 runs (cell with vacuum): from 53 s (54 atoms, 12 k-points, bands at 29 k-points) to 2.1 min (90 atoms, 12 k-points, bands at 22 k-points) on 16 vCPUs (Intel Xeon), summing to 6.0 min.", "r²SCAN single point with band energies, 2 runs (18 atoms, bands at 1 k-point): 16 s (30 k-points) and 17 s (36 k-points) on 4 vCPUs (Intel Xeon).", "HSE06 single point with band energies (18 atoms, 30 k-points, bands at 3 k-points): 34 s on 16 vCPUs (Intel Xeon).", "HSE06 single point, 4 runs (cell with vacuum): from 31 s (36 atoms, 6 k-points) to 2.4 min (54 atoms, 6 k-points) on 16 vCPUs, summing to 5.3 min.", "Together these used 14 vCPU-hours.", "These runs were for 4 cuts of its faces together."]}}